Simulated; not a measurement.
{"formula": "AlP3N3Cl9", "space_group": "Pmn2_1", "property": "relaxed structure and formation energy", "method": {"name": "r²SCAN+rVV10", "program": "dft", "known_error": "On crystals of molecules or chains in our tests, it missed measured formation enthalpies by 0.07 eV per atom and volumes by 3% on average. Its competing phases and elements may have used any of our builds. Put on one zero, their energies agreed within 0.13 meV per atom in nine of ten, but about one magnetic run in fifty ended in another state."}, "notes": ["A learned potential took the relaxation's first steps, and DFT finished it. No distortion of lower symmetry was looked for, except any that an order of spins or orbitals brings, so the crystal may be unstable against one.", "The hull is built from a list of measured and predicted phases of these elements, in the same method. Most of those were relaxed by a learned potential and then loosely by DFT, which in a few left the potential's cell as it was.", "The cohesive energy is relative to free atoms, and not to free molecules.", "A label such as Al1 counts that element's sites, in the structure's order.", "The formation energy is relative to fcc Al, black P (measured enthalpies usually start from red P or else from white P, which lies higher), N₂ molecules and Cl₂ molecules.", "Our list of phases has no other structure of this formula, so none was compared.", "In a crystal of molecules, the gap in r²SCAN+rVV10 was typically 35 to 45% narrower than by G₀W₀ in our tests."], "structure": {"cell": {"a": 11.934, "b": 11.636, "c": 10.748}, "sites": [["Al", "2a", 0, 0.0981, 0], ["Al", "2a", 0, 0.3448, 0.4678], ["P", "2a", 0, 0.5289, 0.03], ["P", "2a", 0, 0.8394, 0.6067], ["P", "4b", 0.1186, 0.4722, 0.2437], ["P", "4b", 0.119, 0.9827, 0.7678], ["N", "2a", 0, 0.0162, 0.8381], ["N", "2a", 0, 0.4321, 0.3111], ["N", "4b", 0.1118, 0.4985, 0.1014], ["N", "4b", 0.112, 0.8872, 0.6657], ["Cl", "2a", 0, 0.1698, 0.4134], ["Cl", "2a", 0, 0.4554, 0.8643], ["Cl", "2a", 0, 0.6685, 0.6186], ["Cl", "2a", 0, 0.6979, 0.9898], ["Cl", "2a", 0, 0.867, 0.4241], ["Cl", "2a", 0, 0.9643, 0.1342], ["Cl", "4b", 0.1434, 0.393, 0.5717], ["Cl", "4b", 0.1454, 0.2022, 0.0065], ["Cl", "4b", 0.1776, 0.6077, 0.3371], ["Cl", "4b", 0.1837, 0.1261, 0.6974], ["Cl", "4b", 0.2266, 0.934, 0.8972], ["Cl", "4b", 0.2304, 0.3502, 0.2724]], "relaxed_in": "r²SCAN+rVV10", "before_relaxation": {"source": "a measured one from the Crystallography Open Database", "space_group": "Pmn2_1", "cell": {"a": 11.997, "b": 11.711, "c": 10.777}, "sites": [["Al", "2a", 0, 0.0964, 0], ["Al", "2a", 0, 0.3448, 0.4676], ["P", "2a", 0, 0.5327, 0.0332], ["P", "2a", 0, 0.84, 0.6071], ["P", "4b", 0.1177, 0.4738, 0.2452], ["P", "4b", 0.118, 0.9819, 0.7679], ["N", "2a", 0, 0.0157, 0.8388], ["N", "2a", 0, 0.4346, 0.3123], ["N", "4b", 0.1108, 0.5033, 0.1035], ["N", "4b", 0.1108, 0.8873, 0.6656], ["Cl", "2a", 0, 0.1722, 0.4122], ["Cl", "2a", 0, 0.4585, 0.8691], ["Cl", "2a", 0, 0.6718, 0.6188], ["Cl", "2a", 0, 0.698, 0.9908], ["Cl", "2a", 0, 0.8674, 0.4266], ["Cl", "2a", 0, 0.9646, 0.1335], ["Cl", "4b", 0.1423, 0.3915, 0.5705], ["Cl", "4b", 0.1442, 0.1993, 0.0052], ["Cl", "4b", 0.1791, 0.6046, 0.3401], ["Cl", "4b", 0.183, 0.1227, 0.6986], ["Cl", "4b", 0.2241, 0.9329, 0.8961], ["Cl", "4b", 0.227, 0.3509, 0.27]]}}, "values": {"formation_energy_eV_per_atom": -1.033, "energy_above_hull_meV_per_atom": 16, "cohesive_energy_eV_per_atom": 3.57, "band_gap_eV": 4.3, "gap_is_direct": true, "least_direct_gap_eV": 4.3, "density_g_per_cm3": 2.14, "volume_Å3_per_atom": 23.32, "magnetic_order": "none", "dimensions_of_bonding": 0, "is_polar": true, "nearest_neighbours_Å": {"P–N": 1.56, "Al–N": 1.97, "P–Cl": 1.97, "Al–Cl": 2.12}, "neighbours": {"Al1 and Al2": "1 N at 1.97 to 1.98 Å and 3 Cl at 2.12 Å [AlNCl₃ tetrahedron, angles 104 to 114°]", "P1, P2, P3 and P4": "2 N at 1.56 to 1.66 Å (115 to 116° apart) and 2 Cl at 1.97 to 2.01 Å", "N1 and N2": "2 P at 1.66 Å (117 to 118° apart) and 1 Al at 1.97 to 1.98 Å", "N3 and N4": "2 P at 1.56 to 1.58 Å (124 to 125° apart)", "Cl1, Cl6, Cl7 and Cl8": "1 Al at 2.12 Å", "Cl2, Cl3, Cl4, Cl5, Cl9, Cl10, Cl11 and Cl12": "1 P at 1.97 to 2.01 Å"}, "lowest_mixture_of_other_formulas": [{"formula": "PNCl2", "space_group": "P4_1", "share_of_atoms": 0.75, "formation_energy_eV_per_atom": -0.78, "structure_is_from": "our own calculations"}, {"formula": "AlCl3", "space_group": "C2/m", "share_of_atoms": 0.25, "formation_energy_eV_per_atom": -1.856, "structure_is_from": "the Materials Project"}], "energy_above_that_mixture_meV_per_atom": 16}, "measured": ["Measured at 100 K: a = 11.997 Å, b = 11.711 Å and c = 10.777 Å (Inorganic Chemistry, 2005; COD 4309612). The relaxed volume is 1.4% smaller. In the measured cell, the relaxed fractional coordinates put every atom within 0.06 Å of its measured place.", "Measured: volume 23.66 Å³/atom (100 K, diffraction).", "Measured: volume 23.64 Å³/atom (100 K, diffraction)."], "notes_on_the_results": {"notes": ["Through its 1 N and 3 Cl, each Al shares corners with 2 P. Through their 2 N and 2 Cl, P1 and P2 each share corners with 2 P (P–N–P 124 to 125°). Through their 2 N and 2 Cl, P3 and P4 each share corners with 1 Al and 2 P (P–N–P 117 to 125°).", "The strongest bonds, judged by their lengths, form separate AlP₃N₃Cl₉ groups, and the shortest contact between those is N–Cl at 3.20 Å.", "The PNCl₂ in the mixture lies 26 meV per atom below a measured form, which is in space group Pnma (COD 1527202).", "The relaxed crystal is itself among the listed phases, one from the Materials Project, and the Materials Project or the COD lists a sample in its space group.", "No moments survive from a start with parallel spins.", "The band gap is direct, at Γ."]}, "run_times": {"relaxation_and_ground_state": ["The learned potential PET-MAD, first guess at the structure, which DFT may not use (64 atoms): 34 s on 4 vCPUs (AMD EPYC).", "r²SCAN+rVV10 single point (64 atoms, 8 k-points, spin-polarised): 38 s on 16 vCPUs (Intel Xeon).", "r²SCAN+rVV10 relaxation, 2 runs (64 atoms): 22 s (8 k-points, 8 steps) and 2.1 min (36 k-points, 2 steps) on 16 vCPUs.", "r²SCAN+rVV10 single point with band energies, 2 runs (64 atoms, 8 k-points): 19 s (bands at 4 k-points) and 33 s (bands at 33 k-points) on 16 vCPUs.", "Together these used 65 vCPU-minutes."]}}